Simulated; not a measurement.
{"material": "MgPd on ZnO(0001)", "family": "contacts to zinc oxide and gallium oxide", "design": {"semiconductor": "ZnO", "face": "(0001)", "contact": "MgPd"}, "name": "MgPd on ZnO(0001)", "semiconductor": "ZnO", "semiconductor_face": "(0001)", "contact": "MgPd", "contact_structure": "relaxed from COD 1538006", "contact_space_group": "Pm-3m", "spin": "none, so any magnetic order is left out", "terminating_element": null, "segregated_element": null, "method": "Periodic cells of alternating semiconductor and contact, each with two interfaces and its own orientation of the contact, which takes the strain. The learned potential PET-MAD chose each cell's endings and arrangement. Our DFT code then relaxed all but the semiconductor's middle in r²SCAN (PAW, 480 eV). A barrier joins r²SCAN's Fermi level to the bulk's HSE06 band edges through the electrostatic potential in that middle, with spin–orbit coupling in the valence edge. It is the named face's, and the interface energy is the mean of that face's and the opposite one's. The interface energy is against the bulk semiconductor and the strained contact, whose strain energy is the learned potential's, at the chemical potentials given, which are in the middle of any range that is left free, and against the pure element for any added atoms. That with no reservoir has each cell at the potentials that favour it least, of those that the two crystals allow. A relaxation has settled once its forces are under 0.12 eV/Å and the next step promises under 0.03 eV, or once they are under 0.35 eV/Å and two steps have gained under 0.03 eV.", "check_against_measurements": {"summary": "This method failed its comparison with measurements on such contacts. Against published electron barriers of 28 contacts on ZnO and β-Ga₂O₃, it was 0.57 eV off (root mean square), and 0.28 eV too low on average. The difference between two contacts was 0.75 eV off, which is worse than the 0.25 eV of predicting none, as it makes barriers vary with the metal far more than measured ones do. Compounds and interface energies are unchecked. That comparison came before the search was made to favour stoichiometric faces, and a rerun of most of its cases was still worse than predicting none. The calculated gaps of ZnO and β-Ga₂O₃ are only 2.50 and 4.19 eV, against a measured 3.35 (as quoted in Allen's thesis, University of Canterbury, 2008) and 4.88 (as quoted by Mock et al., Physical Review B 96, 245205, 2017), so hole barriers are probably too low. So these values are this method's, and aren't known to be a real contact's.", "properties": {}}, "notes": ["on this polar face the barrier is rough, as the potential's slope in the semiconductor's middle is followed in a straight line to the face", "every interface is clean and at 0 K; the search lets the outer 3 to 4 Å of each crystal mix, which for a reactive metal can take up most or all of the contact, as that may be only 11 Å thick", "the search is short and can miss the lowest arrangement, and the barriers have no image lowering or band bending", "the k-mesh is shifted to leave out the zone's centre, so states at a band's very edge aren't sampled; a negative barrier means that the Fermi level lies in the band, and its size is rough", "VASP supplied the band edges' small steps from the k-mesh to the true extrema, and the spin–orbit shift", "in choosing the cells, any more or less O than a stoichiometric face has was priced at whichever end of the semiconductor's range of chemical potentials favours it least", "the search could add or remove outer atoms, so the element that meets the contact needn't be the one that usually ends this face"], "caution": "Some of these results are doubtful; see the notes after them.", "electron_barrier_eV": -0.81, "hole_barrier_eV": 3.31, "hse06_band_gap_eV": 2.5, "interface_energy_J_per_m2": -0.2, "interface_energy_with_no_reservoir_J_per_m2": 0.96, "values_are": "means over the cells", "cells_without_a_result": 0, "barrier_standard_error_eV": 0.27, "barrier_standard_error_is": "from the 0.27 eV by which such a contact's cells usually scatter", "chemical_potentials_against_the_elements_eV": {"Zn": -1.64, "O": -1.64, "Mg": -0.72, "Pd": -0.72}, "cells": [{"contact_face": "(111)", "contact_strains_percent": [-4.0, -4.0], "area_angstrom2": 63.6, "formula": "Mg30O63Pd24Zn60", "electron_barrier_eV": -0.81, "hole_barrier_eV": 3.31, "interface_energy_J_per_m2": -0.2, "rough_electron_barrier_at_the_opposite_face_eV": 0.16, "depth_of_the_deepest_atom_whose_bonding_differs_from_the_bulks_angstrom": 5.2, "k_mesh": [4, 4, 1], "largest_force_eV_per_angstrom": 0.081, "relaxation_settled": true, "thickest_mixed_layer_angstrom": 3.4, "contact_atoms": 54, "contact_atoms_over_3.6_angstrom_from_the_semiconductors": 32, "structure_from_the_learned_potential": {"lattice_angstrom": [[-1.619, 8.415, 0.0], [-6.478, -5.61, 0.0], [-1.495, 1.175, 36.691]], "species": ["Pd", "Pd", "Pd", "Pd", "Mg", "Mg", "Mg", "Mg", "Pd", "Pd", "Pd", "Pd", "Mg", "Mg", "Mg", "Mg", "O", "O", "O", "O", "O", "O", "O", "Zn", "Zn", "Zn", "Mg", "Zn", "Zn", "Zn", "O", "O", "O", "O", "O", "O", "O", "Zn", "Zn", "Zn", "Zn", "Zn", "Zn", "Zn", "O", "O", "O", "O", "O", "O", "O", "Zn", "Zn", "Zn", "Zn", "Zn", "Zn", "Zn", "O", "O", "O", "O", "O", "O", "O", "Zn", "Zn", "Zn", "Zn", "Zn", "Zn", "Zn", "O", "O", "O", "O", "O", "O", "O", "Zn", "Zn", "Zn", "Zn", "Zn", "Zn", "Zn", "O", "O", "O", "O", "O", "O", "O", "Zn", "Zn", "Zn", "Zn", "Zn", "Zn", "Zn", "O", "O", "O", "O", "O", "O", "O", "Zn", "Zn", "Zn", "Zn", "Zn", "Zn", "Zn", "Zn", "Zn", "Zn", "Zn", "O", "O", "O", "O", "O", "O", "O", "Zn", "Zn", "Zn", "Zn", "Mg", "Zn", "Zn", "O", "O", "Mg", "O", "O", "O", "O", "O", "Zn", "Mg", "Mg", "Mg", "Zn", "Pd", "Pd", "Pd", "Pd", "Mg", "Mg", "Mg", "Mg", "Pd", "Pd", "Pd", "Pd", "Mg", "Mg", "Mg", "Mg", "Pd", "Pd", "Pd", "Pd", "Mg", "Mg", "Mg", "Mg", "Pd", "Pd", "Pd", "Pd", "Mg", "Mg", "Mg", "Mg"], "cartesian_positions_angstrom": [[-3.198, 5.598, -15.418], [-2.391, 1.388, -15.382], [-6.427, 2.789, -15.391], [-5.618, -1.411, -15.389], [-0.765, -0.487, -14.513], [-1.586, 3.73, -14.506], [-3.997, -3.279, -14.49], [-4.808, 0.926, -14.446], [-6.436, -3.75, -13.862], [-7.22, 0.463, -13.772], [-3.204, -0.934, -13.759], [-4.008, 3.249, -13.749], [-3.158, 5.621, -12.642], [-6.521, 2.976, -12.296], [-5.815, -1.57, -12.271], [-2.159, 1.319, -12.274], [-7.965, 2.788, -10.843], [-1.694, 2.694, -10.833], [-6.385, -0.193, -10.83], [-4.898, -2.673, -10.825], [-3.105, 0.174, -10.829], [-5.082, 2.838, -10.815], [-3.244, 5.599, -10.72], [-1.609, 4.576, -10.173], [-1.533, -0.891, -10.174], [-6.466, -3.737, -10.146], [-4.942, 4.723, -10.165], [-3.45, 2.017, -10.054], [-6.503, 1.616, -10.033], [-4.623, -0.822, -10.033], [-1.614, 4.66, -8.2], [-1.607, -0.926, -8.201], [-4.874, 4.68, -8.195], [-6.474, -3.739, -8.181], [-3.278, 1.902, -8.128], [-6.484, 1.824, -8.114], [-4.812, -0.915, -8.113], [-3.242, 5.605, -7.558], [-1.618, 2.801, -7.521], [-6.479, -5.608, -7.514], [-4.856, -2.807, -7.509], [-3.187, 0.027, -7.484], [-4.9, 2.841, -7.481], [-6.483, -0.054, -7.48], [-4.86, -2.802, -5.546], [-6.48, -0.009, -5.525], [-3.228, 0.006, -5.529], [-4.866, 2.813, -5.526], [0.0, 0.003, -5.55], [-1.62, 2.805, -5.554], [-3.239, 5.611, -5.578], [-6.48, -3.739, -4.9], [-1.633, 4.671, -4.901], [-4.851, -0.935, -4.899], [-6.484, 1.866, -4.899], [-1.611, -0.944, -4.9], [-3.24, 1.878, -4.899], [-4.854, 4.688, -4.9], [-6.478, -3.74, -2.929], [-1.619, 4.675, -2.929], [-4.858, -0.935, -2.929], [-6.478, 1.87, -2.929], [-1.619, -0.935, -2.929], [-3.239, 1.87, -2.929], [-4.858, 4.675, -2.929], [-4.858, -2.805, -2.296], [-6.478, 0.0, -2.296], [-3.239, 0.0, -2.296], [-4.858, 2.805, -2.296], [0.0, 0.0, -2.296], [-1.619, 2.805, -2.296], [-3.239, 5.61, -2.296], [-4.858, -2.805, -0.316], [-6.478, 0.0, -0.316], [-3.239, 0.0, -0.316], [-4.858, 2.805, -0.316], [0.0, 0.0, -0.316], [-1.619, 2.805, -0.316], [-3.239, 5.61, -0.316], [-6.478, -3.74, 0.316], [-1.619, 4.675, 0.316], [-4.858, -0.935, 0.316], [-6.478, 1.87, 0.316], [-1.619, -0.935, 0.316], [-3.239, 1.87, 0.316], [-4.858, 4.675, 0.316], [-6.478, -3.74, 2.296], [-1.619, 4.675, 2.296], [-4.858, -0.935, 2.296], [-6.478, 1.87, 2.296], [-1.619, -0.935, 2.296], [-3.239, 1.87, 2.296], [-4.858, 4.675, 2.296], [-4.858, -2.805, 2.929], [-6.478, 0.0, 2.929], [-3.239, 0.0, 2.929], [-4.858, 2.805, 2.929], [0.0, 0.0, 2.929], [-1.619, 2.805, 2.929], [-3.239, 5.61, 2.929], [-4.88, -2.814, 4.967], [-6.484, 0.002, 4.909], [-3.266, 0.006, 4.895], [-4.862, 2.794, 4.924], [0.017, 0.022, 4.922], [-1.61, 2.808, 4.961], [-3.237, 5.589, 4.897], [-6.494, -3.736, 5.582], [-1.601, 4.688, 5.533], [-4.885, -0.928, 5.524], [-6.463, 1.846, 5.532], [-1.64, -0.934, 5.595], [-3.244, 1.875, 5.517], [-4.862, 4.656, 5.503], [-3.222, 5.884, 7.643], [-4.721, -2.72, 8.062], [-3.029, -0.135, 7.671], [-0.232, -0.176, 7.6], [-6.532, 1.861, 7.554], [-1.612, 4.754, 7.562], [-1.618, -0.924, 8.829], [-4.86, -0.859, 7.547], [-4.771, 4.656, 7.533], [-6.507, -3.776, 7.786], [-3.264, 1.818, 7.55], [-4.905, 2.765, 8.181], [-1.777, 2.923, 8.155], [-6.471, 0.033, 8.364], [-1.429, -0.944, 10.693], [-6.464, -3.814, 9.883], [-5.135, -1.186, 11.202], [-4.873, 4.54, 10.697], [-4.807, 2.668, 10.178], [-6.584, -0.04, 10.366], [-3.197, 1.636, 10.787], [-1.68, 2.767, 10.171], [-6.348, -5.413, 10.971], [-3.276, -0.278, 11.219], [-4.773, -2.853, 10.047], [-3.355, 5.592, 11.348], [-6.318, 1.77, 11.299], [-1.622, 4.517, 11.205], [-2.978, -1.664, 12.688], [0.185, 1.034, 12.746], [-3.938, 2.59, 13.238], [-5.522, -2.168, 13.618], [-6.296, 2.08, 13.881], [-3.022, 4.864, 13.897], [-2.283, 0.742, 13.91], [-1.406, 3.055, 14.621], [-5.515, 4.458, 14.636], [-4.769, 0.151, 14.505], [-2.234, 7.213, 14.675], [-3.067, -1.625, 15.539], [0.168, 1.152, 15.604], [-0.638, 5.369, 15.667], [-3.885, 2.547, 15.774], [-2.252, 0.674, 16.573], [-5.488, -2.12, 16.515], [-3.077, 4.912, 16.565], [-6.322, 2.095, 16.602], [-1.448, 3.025, 17.483], [-4.688, 0.222, 17.469], [-2.258, 7.237, 17.523], [-5.499, 4.432, 17.501], [-3.079, -1.643, 18.415], [0.17, 1.166, 18.44], [-3.88, 2.557, 18.491], [-0.631, 5.36, 18.447], [-2.259, 0.68, 19.364], [-5.487, -2.113, 19.353], [-3.074, 4.913, 19.355], [-6.313, 2.097, 19.378], [-5.5, 4.429, 20.3], [-2.254, 7.237, 20.295], [-4.696, 0.227, 20.288], [-1.447, 3.033, 20.238]]}, "structure_relaxed_in_r2scan": {"lattice_angstrom": [[-1.619, 8.415, 0.0], [-6.478, -5.61, 0.0], [-1.468, 1.189, 36.675]], "species": ["Pd", "Pd", "Pd", "Pd", "Mg", "Mg", "Mg", "Mg", "Pd", "Pd", "Pd", "Pd", "Mg", "Mg", "Mg", "Mg", "O", "O", "O", "O", "O", "O", "O", "Zn", "Zn", "Zn", "Mg", "Zn", "Zn", "Zn", "O", "O", "O", "O", "O", "O", "O", "Zn", "Zn", "Zn", "Zn", "Zn", "Zn", "Zn", "O", "O", "O", "O", "O", "O", "O", "Zn", "Zn", "Zn", "Zn", "Zn", "Zn", "Zn", "O", "O", "O", "O", "O", "O", "O", "Zn", "Zn", "Zn", "Zn", "Zn", "Zn", "Zn", "O", "O", "O", "O", "O", "O", "O", "Zn", "Zn", "Zn", "Zn", "Zn", "Zn", "Zn", "O", "O", "O", "O", "O", "O", "O", "Zn", "Zn", "Zn", "Zn", "Zn", "Zn", "Zn", "O", "O", "O", "O", "O", "O", "O", "Zn", "Zn", "Zn", "Zn", "Zn", "Zn", "Zn", "Zn", "Zn", "Zn", "Zn", "O", "O", "O", "O", "O", "O", "O", "Zn", "Zn", "Zn", "Zn", "Mg", "Zn", "Zn", "O", "O", "Mg", "O", "O", "O", "O", "O", "Zn", "Mg", "Mg", "Mg", "Zn", "Pd", "Pd", "Pd", "Pd", "Mg", "Mg", "Mg", "Mg", "Pd", "Pd", "Pd", "Pd", "Mg", "Mg", "Mg", "Mg", "Pd", "Pd", "Pd", "Pd", "Mg", "Mg", "Mg", "Mg", "Pd", "Pd", "Pd", "Pd", "Mg", "Mg", "Mg", "Mg"], "cartesian_positions_angstrom": [[-3.204, 5.593, -15.404], [-2.394, 1.382, -15.333], [-6.439, 2.792, -15.343], [-5.629, -1.41, -15.343], [-0.77, -0.492, -14.489], [-1.592, 3.726, -14.494], [-4.009, -3.28, -14.491], [-4.816, 0.928, -14.436], [-6.444, -3.749, -13.814], [-7.228, 0.455, -13.72], [-3.215, -0.944, -13.729], [-4.015, 3.256, -13.724], [-3.179, 5.613, -12.639], [-6.502, 2.957, -12.301], [-5.778, -1.552, -12.284], [-2.226, 1.346, -12.292], [-7.939, 2.789, -10.826], [-1.707, 2.677, -10.816], [-6.386, -0.198, -10.814], [-4.906, -2.661, -10.804], [-3.104, 0.174, -10.812], [-5.083, 2.842, -10.787], [-3.24, 5.6, -10.713], [-1.606, 4.569, -10.189], [-1.521, -0.882, -10.195], [-6.472, -3.736, -10.159], [-4.945, 4.728, -10.169], [-3.452, 2.012, -10.041], [-6.5, 1.616, -10.028], [-4.626, -0.82, -10.028], [-1.613, 4.657, -8.196], [-1.605, -0.924, -8.2], [-4.875, 4.681, -8.192], [-6.473, -3.741, -8.174], [-3.28, 1.902, -8.107], [-6.483, 1.818, -8.098], [-4.808, -0.914, -8.098], [-3.238, 5.608, -7.572], [-1.616, 2.8, -7.528], [-6.478, -5.607, -7.525], [-4.858, -2.806, -7.515], [-3.181, 0.026, -7.488], [-4.903, 2.843, -7.482], [-6.483, -0.058, -7.483], [-4.86, -2.804, -5.541], [-6.48, -0.012, -5.518], [-3.225, 0.004, -5.521], [-4.867, 2.814, -5.517], [0.0, 0.002, -5.547], [-1.618, 2.804, -5.55], [-3.237, 5.61, -5.579], [-6.479, -3.74, -4.908], [-1.633, 4.67, -4.908], [-4.848, -0.935, -4.906], [-6.484, 1.865, -4.906], [-1.608, -0.945, -4.908], [-3.239, 1.878, -4.906], [-4.852, 4.69, -4.908], [-6.478, -3.74, -2.929], [-1.619, 4.675, -2.929], [-4.858, -0.935, -2.929], [-6.478, 1.87, -2.929], [-1.619, -0.935, -2.929], [-3.239, 1.87, -2.929], [-4.858, 4.675, -2.929], [-4.858, -2.805, -2.296], [-6.478, 0.0, -2.296], [-3.239, 0.0, -2.296], [-4.858, 2.805, -2.296], [0.0, 0.0, -2.296], [-1.619, 2.805, -2.296], [-3.239, 5.61, -2.296], [-4.858, -2.805, -0.316], [-6.478, 0.0, -0.316], [-3.239, 0.0, -0.316], [-4.858, 2.805, -0.316], [0.0, 0.0, -0.316], [-1.619, 2.805, -0.316], [-3.239, 5.61, -0.316], [-6.478, -3.74, 0.316], [-1.619, 4.675, 0.316], [-4.858, -0.935, 0.316], [-6.478, 1.87, 0.316], [-1.619, -0.935, 0.316], [-3.239, 1.87, 0.316], [-4.858, 4.675, 0.316], [-6.478, -3.74, 2.296], [-1.619, 4.675, 2.296], [-4.858, -0.935, 2.296], [-6.478, 1.87, 2.296], [-1.619, -0.935, 2.296], [-3.239, 1.87, 2.296], [-4.858, 4.675, 2.296], [-4.858, -2.805, 2.929], [-6.478, 0.0, 2.929], [-3.239, 0.0, 2.929], [-4.858, 2.805, 2.929], [0.0, 0.0, 2.929], [-1.619, 2.805, 2.929], [-3.239, 5.61, 2.929], [-4.888, -2.81, 4.961], [-6.478, -0.001, 4.9], [-3.26, 0.007, 4.892], [-4.858, 2.787, 4.914], [0.034, 0.031, 4.912], [-1.607, 2.81, 4.953], [-3.239, 5.593, 4.898], [-6.496, -3.734, 5.606], [-1.596, 4.689, 5.536], [-4.879, -0.922, 5.532], [-6.461, 1.843, 5.543], [-1.634, -0.923, 5.59], [-3.238, 1.875, 5.529], [-4.868, 4.653, 5.492], [-3.227, 5.822, 7.663], [-4.722, -2.724, 8.069], [-3.085, -0.114, 7.752], [-0.218, -0.162, 7.609], [-6.531, 1.849, 7.553], [-1.604, 4.737, 7.554], [-1.627, -0.96, 8.756], [-4.884, -0.86, 7.543], [-4.789, 4.637, 7.507], [-6.513, -3.766, 7.787], [-3.28, 1.824, 7.544], [-4.922, 2.761, 8.21], [-1.796, 2.919, 8.184], [-6.484, 0.034, 8.407], [-1.441, -0.957, 10.647], [-6.463, -3.787, 9.914], [-5.138, -1.198, 11.215], [-4.861, 4.549, 10.693], [-4.812, 2.678, 10.178], [-6.587, -0.038, 10.381], [-3.219, 1.648, 10.827], [-1.7, 2.771, 10.177], [-6.377, -5.419, 10.936], [-3.283, -0.287, 11.156], [-4.759, -2.856, 10.026], [-3.352, 5.592, 11.328], [-6.322, 1.787, 11.336], [-1.62, 4.521, 11.233], [-2.949, -1.628, 12.681], [0.148, 0.982, 12.754], [-3.947, 2.574, 13.265], [-5.502, -2.174, 13.601], [-6.301, 2.079, 13.887], [-3.055, 4.871, 13.915], [-2.28, 0.724, 13.959], [-1.401, 3.064, 14.58], [-5.531, 4.443, 14.644], [-4.779, 0.14, 14.526], [-2.235, 7.202, 14.698], [-3.081, -1.635, 15.562], [0.156, 1.151, 15.618], [-0.638, 5.357, 15.674], [-3.884, 2.531, 15.782], [-2.245, 0.674, 16.608], [-5.493, -2.123, 16.532], [-3.07, 4.905, 16.579], [-6.324, 2.091, 16.605], [-1.443, 3.025, 17.485], [-4.684, 0.229, 17.489], [-2.256, 7.234, 17.543], [-5.492, 4.432, 17.501], [-3.072, -1.644, 18.42], [0.178, 1.168, 18.452], [-3.868, 2.567, 18.51], [-0.625, 5.358, 18.451], [-2.25, 0.684, 19.382], [-5.474, -2.112, 19.361], [-3.065, 4.924, 19.378], [-6.303, 2.099, 19.388], [-5.487, 4.435, 20.298], [-2.238, 7.254, 20.305], [-4.682, 0.238, 20.289], [-1.432, 3.044, 20.242]]}}], "notes_on_the_results": {"notes": ["in cell 1 one or more of the contact's atoms have at least four O neighbours, as in their oxide, which the mixed layer's thickness can miss; the barrier is that of this reacted interface", "at electron barriers under 0.37 eV the Fermi level is inside r²SCAN's own conduction band, whose electrons may hold the barrier up", "in its cell the two crystals have mixed, so the interface isn't abrupt: the barrier there is that of the mixed layer found, and not of the contact's own crystal and face, and the interface energy includes the heat of that reaction, as far as this thin cell and short search let it go", "the search could add or remove atoms at the chemical potentials given, as if from a reservoir, and the interface energy includes what that gained; had the two crystals been their only source, with pure elements left over, the same cells would give 0.96 J/m², or less if those elements reacted in turn"]}, "run_times": ["structure search with the learned potential PET-MAD (177 atoms): 600 s on 16 vCPUs (Intel Xeon).", "r²SCAN relaxation in our DFT code (177 atoms): 222 s on 16 vCPUs (Intel Xeon).", "r²SCAN single point in our DFT code (177 atoms): 1,280 s on 16 vCPUs (Intel Xeon)."]}